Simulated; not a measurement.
{"formula": "TiMnIr2", "space_group": "Fm-3m", "property": "magnetocrystalline anisotropy and orbital moments", "method": {"name": "r²SCAN with spin–orbit coupling, by second variation with a local stand-in for r²SCAN's exchange–correlation kernel in the spins' response", "program": "dft", "known_error": "We haven't tested its orbital moments against measurements."}, "notes": ["Orbital moments are means over a site's atoms, within atomic spheres, in second variation, and positive where parallel to the atom's spin.", "The finest k-mesh has 729 points, with 45 empty bands and a smearing of 0.1 eV.", "The remaining notes are on the crystal's structure and ground state.", "r²SCAN can give a metal moments that are too large, or that the real one lacks, and can choose the wrong order."], "caution": "The crystal's structure or ground state is in some doubt; see the notes after the results.", "structure": {"cell": {"a": 6.142}, "sites": [["Ti", "4a", 0, 0, 0], ["Mn", "4b", 0.5, 0.5, 0.5], ["Ir", "8c", 0.25, 0.25, 0.25]], "relaxed_in": "r²SCAN", "starting_structure": "a calculated one from the Alexandria database"}, "values": {"anisotropy_constant_MJ_per_m3": null, "spin_magnetisation_T": 1.0, "orbital_moments_μB": {"spins along a": {"Ti": 0.004, "Mn": 0.031, "Ir": 0.031}}}, "ground_state": {"method": "r²SCAN", "program": "dft", "energy_above_hull_meV_per_atom": 0, "magnetic_order": "ferromagnetic"}, "notes_on_the_results": {"notes": ["Spin–orbit coupling is added to the collinear state by second variation. In r²SCAN the spin moments within atomic spheres are Ti 0.14, Mn 3.95, Ir 0.39 μB.", "The crystal and its order are cubic, so to second order in the coupling no direction is favoured. The fourth-order constant that is left isn't calculated. In a metal it is usually some hundredths of a MJ/m³, but can be much more where an atom has a large orbital moment.", "The remaining notes are on the crystal's structure and ground state.", "Learned potentials relaxed some other structures of this formula and put them higher, and DFT didn't calculate them, so one may still be lower."]}, "run_times": {"this_property": ["r²SCAN single point with force-theorem magnetic anisotropy (4 atoms, 9×9×9 k-mesh, spin-polarised): 17 s on 4 vCPUs (AMD EPYC)."]}}